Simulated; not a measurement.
{"formula": "Cs3In2Cl9", "space_group": "R-3c", "property": "refractive index and optical absorption", "method": {"name": "r²SCAN+rVV10 by independent particles, moved to HSE06's gap, without excitons, local fields, phonons or spin–orbit coupling", "program": "dft", "known_error": "In our tests on 54 crystals with direct gaps over 1.2 eV, it missed the refractive index measured below the gap by 3% on average, while Abbe numbers were about a quarter too high, and absorption near the edge was often only half the measured."}, "notes": ["The onsets rest on HSE06's gap, which is too narrow in such halides, and leave out excitons, which lower a real edge and so take back part of that error. In our tests on five, that gap lay from 1.5 eV under the measured edge of absorption to 0.3 above it.", "The remaining notes are on the crystal's structure and ground state.", "The gap of a halide in r²SCAN+rVV10 is typically 25 to 35% too narrow, by our tests."], "structure": {"cell": {"a": 12.637, "c": 18.01}, "sites": [["Cs", "18e", 0.3398, 0, 0.25], ["In", "12c", 0, 0, 0.1505], ["Cl", "18e", 0.8456, 0, 0.25], ["Cl", "36f", 0.0036, 0.1733, 0.4117]], "relaxed_in": "r²SCAN+rVV10", "starting_structure": "a measured one from the Crystallography Open Database"}, "values": {"refractive_index_at_long_wavelengths": 1.75, "electronic_permittivity": 3.06, "refractive_index_at_589_nm": 1.78, "refractive_index_at_589_nm_by_polarisation": {"across c": 1.78, "along c": 1.77}, "birefringence_at_long_wavelengths": 0.012, "birefringence_at_589_nm": 0.013, "abbe_number": 40, "onset_of_direct_absorption_at_1_per_μm_eV": 5.1, "onset_above_band_gap_eV": 0.16, "onset_of_direct_absorption_at_10_per_μm_eV": 5.32, "direct_absorption_at_589_nm_per_μm": 0, "efficiency_of_an_ideal_solar_cell_0.5_μm_thick_by_direct_absorption_percent": 0.0}, "ground_state": {"method": "r²SCAN+rVV10", "program": "dft", "energy_above_hull_meV_per_atom": 0, "magnetic_order": "none"}, "notes_on_the_results": {"notes": ["Every transition is moved up by 0.84 eV, which makes the least direct gap 4.94 eV, as in HSE06. That is also its band gap.", "The transition across r²SCAN+rVV10's least direct gap, at Γ, is forbidden or nearly so: its Kane energy 2|p|²/m is under 0.01 eV. The first transition at that point whose mean Kane energy is 1 eV or more lies 0.14 eV higher.", "The polarisations' onsets lie close together: their spread, from where one reaches 1 per μm to where all do, is 0.03 eV.", "Up to 12 eV, the mean ε₂, smoothed, has peaks of 1.1 at 5.9 eV, 4.1 at 7.8 eV, 4.5 at 9.5 eV and 3.9 at 10.9 eV."]}, "run_times": {"this_property": ["HSE06 single point with band energies (28 atoms, 9 k-points, bands at 4 k-points): 54 s on 16 vCPUs (AMD EPYC).", "r²SCAN+rVV10 single point with independent-particle optics, 2 runs (28 atoms, 3×3×3 k-mesh): 16 s (1 k-point for the optics, 70 empty bands) and 5.5 min (145 empty bands) on 16 vCPUs (AMD EPYC).", "Together these used 1.8 vCPU-hours."]}}